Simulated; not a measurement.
{"formula": "TiSn2V2S6", "space_group": "C2/m", "property": "Mössbauer parameters", "of": {"nucleus": "119Sn"}, "method": {"name": "r²SCAN", "program": "dft", "known_error": "In our tests its isomer shifts missed 27 measured ones by 0.12 mm/s on average, and its splittings were typically a quarter off, and too large for tin(II)."}, "notes": ["The parameters are for atoms at rest. Velocities are for the γ ray of 23.87 keV. The splitting has the sign of eQVzz, for the excited level's tabulated quadrupole moment Q of −132 mb (Stone, IAEA, INDC(NDS)-0833, 2021).", "The hyperfine field rests on the calculated magnetic order, leaves out its orbital and dipolar parts, and isn't given as a value. At Sb in Pd₂MnSb it was 15% too large (Phys. Rev. C 13, OSTI 7362589).", "The isomer shift is against CaSnO₃ or SnO₂, from the density at the nucleus by a straight line that is fitted to the measured shifts of 27 sites. How well it ranks similar crystals hasn't been tested.", "Spin–orbit coupling is left out, which can move the gradients at and beside Sn. In our tests it moved some heavy elements' by next to nothing, and Bi's in Bi₂Se₃ by over half.", "The gradients are those of the magnetic state, whose order, uneven filling of the orbitals or slight distortion can give a site a gradient or an asymmetry that the structure's symmetry forbids.", "The remaining notes are on the crystal's structure and ground state.", "Without a U, r²SCAN can turn an insulating sulfide or selenide with moments into a metal, as r²SCAN did GaV₄S₈ in our tests, though most such metals had no gap in HSE06 either.", "r²SCAN can give a metal moments that are too large, or that the real one lacks, and can choose the wrong order."], "caution": "The crystal's structure or ground state is in some doubt; see the notes after the results.", "values": {"sites": {"Sn": {"isomer_shift_mm_per_s": 3.19, "quadrupole_splitting_mm_per_s": 2.0, "Vzz_1e21_V_per_m2": -24.0, "asymmetry": 0.2, "Vzz_axis": "along a", "contact_hyperfine_field_T": null}}}, "structure": {"cell": {"a": 6.036, "b": 10.342, "c": 7.694, "beta": 104.84}, "sites": [["Ti", "2a", 0, 0, 0], ["Sn", "4h", 0, 0.287, 0.5], ["V", "4g", 0, 0.3465, 0], ["S", "4i", 0.3921, 0, 0.1977], ["S", "8j", 0.1057, 0.1673, 0.8187]], "relaxed_in": "r²SCAN", "starting_structure": "a calculated one from the Alexandria database"}, "ground_state": {"method": "r²SCAN", "program": "dft", "energy_above_hull_meV_per_atom": 82, "magnetic_order": "antiferromagnetic"}, "notes_on_the_results": {"notes": ["At Sn the calculation gives a contact hyperfine field of size 9.9 T.", "By Löwdin's projections, Sn's valence shell holds 1.72 s and 1.89 p electrons, of which the p orbital along the axis of Vzz holds 0.81 electrons, and the two across it 0.54 each on average. These counts move charge from anions to cations, so they compare only between sites with like neighbours, and to about 0.03 electron. In our tests such counts followed large changes of a gradient, but not always those of about 10%. In a few test crystals an s electron was worth about +3.6 mm/s of shift, and a p electron −0.4.", "The remaining notes are on the crystal's structure and ground state.", "In its magnetic order, a distortion strains the crystal by up to 0.6% and shifts atoms by up to 0.03 Å, which is averaged out in the structure that is given."]}, "run_times": {"this_property": ["r²SCAN single point with electric field gradients, 2 runs (22 atoms, spin-polarised): 2.2 min (192 k-points) and 6.0 min (420 k-points) on 16 vCPUs (AMD EPYC).", "r²SCAN single point (22 atoms, 224 k-points, spin-polarised): 2.7 min on 16 vCPUs (AMD EPYC).", "Together these used 2.9 vCPU-hours."]}}